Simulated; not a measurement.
{"formula": "HfFeSi2", "space_group": "Immm", "property": "electric field gradients and quadrupole couplings", "method": {"name": "r²SCAN", "program": "dft", "known_error": "In our tests on 74 crystals, none a known magnet or with a U, 83 quadrupole couplings lay typically 10% from the measured ones, but small ones can be far off, and in four salts with nearly degenerate d orbitals Fe's Mössbauer splittings were mostly 1.6 to 3 times too large."}, "notes": ["The gradients are for atoms at rest. Vzz is the tensor's principal value of largest size. A coupling is the size of eQVzz/h, for the isotope's tabulated quadrupole moment Q (Stone, IAEA, INDC(NDS)-0833, 2021). A site's number counts its element's sites in the structure's order.", "Spin–orbit coupling is left out, which can move the gradients at and beside Hf. In our tests it moved some heavy elements' by next to nothing, and Bi's in Bi₂Se₃ by over half.", "The gradients are those of the magnetic state, whose order, uneven filling of the orbitals or slight distortion can give a site a gradient or an asymmetry that the structure's symmetry forbids. Where it makes a site's atoms differ, the largest is given. An NQR line leaves out the hyperfine field of that order, which would split it.", "The remaining notes are on the crystal's structure and ground state.", "r²SCAN puts the magnetic metals Cr, Fe and Co too low in energy beside many of their compounds, so one that has been made can seem unstable, most of all where that element is among its competing phases.", "r²SCAN can give a metal moments that are too large, or that the real one lacks, and can choose the wrong order."], "caution": "Some of these results are doubtful; see the notes after them.", "structure": {"cell": {"a": 5.048, "b": 7.787, "c": 17.048}, "sites": [["Hf", "4i", 0, 0, 0.1418], ["Hf", "8l", 0, 0.261, 0.4056], ["Fe", "4g", 0, 0.2535, 0], ["Fe", "8k", 0.25, 0.25, 0.25], ["Si", "4e", 0.2566, 0, 0], ["Si", "4f", 0.2599, 0.5, 0], ["Si", "4i", 0, 0, 0.3001], ["Si", "4j", 0.5, 0, 0.2114], ["Si", "8l", 0, 0.3506, 0.1358]], "relaxed_in": "r²SCAN", "starting_structure": "a calculated one from the Materials Project"}, "values": {"sites": {"Hf1": {"Vzz_1e21_V_per_m2": -4.42, "asymmetry": 0.24, "Vzz_axis": "along a", "isotope": "177Hf", "quadrupole_coupling_size_MHz": 360, "highest_NQR_line_MHz": 76.7}, "Hf2": {"Vzz_1e21_V_per_m2": 14.2, "asymmetry": 0.17, "Vzz_axis": "at 48° to its shortest bond (to Si)", "isotope": "177Hf", "quadrupole_coupling_size_MHz": 1158, "highest_NQR_line_MHz": 247}, "Fe1": {"Vzz_1e21_V_per_m2": -3.79, "asymmetry": 0.41}, "Fe2": {"Vzz_1e21_V_per_m2": 2.05, "asymmetry": 0.86}, "Si1": {"Vzz_1e21_V_per_m2": 3.57, "asymmetry": 0.4}, "Si2": {"Vzz_1e21_V_per_m2": -4.93, "asymmetry": 0.61}, "Si3": {"Vzz_1e21_V_per_m2": 6.32, "asymmetry": 0.27}, "Si4": {"Vzz_1e21_V_per_m2": -3.67, "asymmetry": 0.7}, "Si5": {"Vzz_1e21_V_per_m2": -3.32, "asymmetry": 0.0}}}, "ground_state": {"method": "r²SCAN", "program": "dft", "energy_above_hull_meV_per_atom": 2, "magnetic_order": "antiferromagnetic", "kind_of_order_is_decided_in_this_method": false}, "notes_on_the_results": {"notes": ["At Fe1, Fe2, Si1, Si2, Si3, Si4 and Si5, a coarser mesh of k-points may change the gradient by up to a quarter, or by 0.04 × 10²¹ V/m² where it is small.", "Where the asymmetry is near 1, Vzz's sign and axis say little.", "The remaining notes are on the crystal's structure and ground state.", "The magnetic order is undecided, since the lowest states are too close to rank with confidence."]}, "run_times": {"this_property": ["r²SCAN single point with electric field gradients, 2 runs (48 atoms, spin-polarised): 3.1 min (80 k-points) and 5.5 min (160 k-points) on 16 vCPUs (AMD EPYC)."]}}